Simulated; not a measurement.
{"site": "one of the stack's own Zn–O bonds", "place": "0.5 Å into the amorphous InGa₃Zn₂O₈ from interface 2, amorphous InGa₃Zn₂O₈ over amorphous Al₂O₃", "stack": "amorphous Al₂O₃ on amorphous InGa₃Zn₂O₈", "series": ["the reactions of one bond (at Zn46–O114, one of the stack's own Zn–O bonds) in a stack of amorphous Al₂O₃ on amorphous InGa₃Zn₂O₈, by the reagent", "the step X–Y + H₂ → X–H + H–Y (X and Y are the bond's own atoms), at the bonds of one interface in a stack of amorphous Al₂O₃ on amorphous InGa₃Zn₂O₈, at interface 2, amorphous InGa₃Zn₂O₈ over amorphous Al₂O₃"], "model": "The clean cell has 270 atoms and is 11.0 × 11.0 Å in the plane. It repeats 14 Å of amorphous InGa₃Zn₂O₈ and 11 Å of amorphous Al₂O₃, with no vacuum. The periodic stack has 14 Å of amorphous InGa₃Zn₂O₈ and 11 Å of amorphous Al₂O₃, with two abrupt interfaces and no hydrogen. Both glasses were melted and quenched together, with walls to keep their cations from mixing, on the learned potential NEP89, and then annealed on the learned potential PET-MAD, while a restraint kept the layers from polarising along the normal. This one was chosen from 8 that r²SCAN relaxed, by their energies, gaps, built-in fields and odd coordinations. It was quenched as InGaZnO₄, and Ga then replaced half of the In, evenly in depth and on the sites with fewer neighbours. r²SCAN aged it by keeping whichever of 1022 local disturbances lowered it, and relaxed its atoms and its period at a fixed area. The glass rearranged on that replacement, with atoms moving by up to 2.2 Å, so a site may have other neighbours than in the InGaZnO₄ stack. It is one model of many possible local structures.", "method": "Plane-wave PAW DFT in our DFT code, with waves that fade out about a cutoff of 510 eV and end at 561, the one k-point (¼, ¼, ¼) and 0.01 eV of Gaussian smearing. A model of springs sketched routes for this step, with its possible partners and the sides from which they meet. A learned potential followed those, and proposed 3 routes. The meta-GGA r²SCAN took a single point at each one's top, and relaxed the ends of each, with all atoms free in a fixed lattice. It ran a climbing-image nudged elastic band of five inner images on 2 of them, and the one with about the lowest top is given, with a preference for the named bonds and for low ends. The screened hybrid HSE06 then relaxed that route's ends and band again. The values in the double range-separated hybrid HISS are single points on HSE06's structures. The values in r²SCAN+rVV10 and the GGA RPBE are single points on r²SCAN's structures. The periodic images of each stage's fitted dipole are removed by this study's own model of layered dielectrics. Every functional's start, top and end were solved with a search for lower electronic states. This is one step at one site of one model, and another mechanism can be lower. The energies have no vibrations, tunnelling or temperature.", "known_errors": "Against 10 measured activation energies of H₂'s reaction with dangling bonds and of the H's loss, with zero-point terms, HSE06 was 0.35 eV off on average (16% of their size). That missed our marks, but beat predicting no change between like cases. The others' mean misses were: HISS 0.36 eV (17%), r²SCAN 0.39 eV (18%). At the Si and Ge of a channel, its barriers counted from H₂ in the gas were on average 0.33 eV too low (21%), and its energies to free an H atom 0.48 eV too high (18%). Some of the measured barriers count from H₂ dissolved in the oxide, which could move that first error by 0.1 eV (6%) either way. Those are all in Si, SiGe, SiC or SiO₂, and no other material's, passivant's or step's energy was checked. In 162 cases drawn at random, a wider search from another seed found a top over 0.1 eV lower in r²SCAN for 11, by up to 1.05 eV (65% of its barrier). In 124 cases, VASP's r²SCAN barrier on the same structures differed by 0.01 eV on average (0.9%).", "notes": ["In HSE06 and r²SCAN the start's H₂ is stretched, so it is bound to the site and not free.", "In HSE06 and r²SCAN the start lies under 0.03 eV below the top, and so is hardly a minimum.", "The two paths differ in whether Al165–O222, Al170–O222 and Al187–H271 change, so some of the functionals' spread may come from that."], "conventions": "The reaction energy is the end's less the start's. Each is this route's own local minimum, with the reactants or the products side by side, and their lowest form can lie well under it. Atoms keep their numbers in the clean stack, but for added ones and the site's own H, which follow those, and z runs across the layers. Each near atom is given in one periodic image, so a bond may cross the cell's edge. An IAO charge is an atom's charge in our DFT code's intrinsic atomic orbitals.", "bonds_in_HSE06": {"broken": ["Al165–O222", "H271–H272"], "formed": ["O73–Al181", "O114–H272", "Al170–O222", "Al187–H271"]}, "reverse_barrier_eV": {"HSE06": 0.25, "HISS": 0.28, "r²SCAN": 0.16, "r²SCAN+rVV10": 0.15, "RPBE": 0.08}, "eV over the neutral site alone and H₂ in the gas": {"start": {"HSE06": 1.24, "HISS": 1.17, "r²SCAN": 1.15, "r²SCAN+rVV10": 1.04, "RPBE": 1.76}, "top": {"HSE06": 1.25, "HISS": 1.2, "r²SCAN": 1.16, "r²SCAN+rVV10": 1.05, "RPBE": 1.78}, "end": {"HSE06": 0.99, "HISS": 0.92, "r²SCAN": 1.0, "r²SCAN+rVV10": 0.89, "RPBE": 1.69}}, "agreement_of_the_functionals": {"spread_of_the_barrier": "0.03 eV, where HSE06's barrier is 0.01 eV", "all_give_the_reaction_energy_one_sign": true}, "paths": {"HSE06": {"distance_along_it_angstrom": [0.0, 0.37, 0.78, 1.11, 1.53, 1.91, 2.35], "uncorrected_energy_eV": [0.0, 0.01, -0.14, -0.2, -0.24, -0.24, -0.25], "lengths_angstrom": {"Zn46–H271": [1.83, 1.75, 1.63, 1.62, 1.62, 1.63, 1.63], "O73–Al181": [2.8, 2.76, 2.64, 2.46, 2.16, 2.14, 2.11], "O114–H272": [1.56, 1.39, 1.04, 1.01, 0.99, 0.99, 0.99], "Al165–O222": [2.12, 2.14, 2.19, 2.27, 2.42, 2.63, 2.8], "Al170–O222": [2.78, 2.78, 2.79, 2.76, 2.68, 2.46, 2.16], "Al187–H271": [2.38, 2.26, 2.12, 2.01, 1.97, 1.94, 1.92], "H271–H272": [0.78, 0.84, 1.14, 1.24, 1.34, 1.35, 1.36]}}, "r²SCAN": {"distance_along_it_angstrom": [0.0, 0.35, 0.6, 0.9, 1.04, 1.4, 1.47], "uncorrected_energy_eV": [0.0, 0.0, -0.04, -0.12, -0.13, -0.15, -0.15], "lengths_angstrom": {"Zn46–H271": [1.83, 1.75, 1.66, 1.62, 1.62, 1.61, 1.61], "O73–Al181": [2.8, 2.76, 2.7, 2.58, 2.5, 2.2, 2.17], "O114–H272": [1.57, 1.39, 1.14, 1.04, 1.02, 1.01, 1.01], "H271–H272": [0.78, 0.84, 1.01, 1.17, 1.21, 1.28, 1.29]}}}, "hydrogen's_vibrations_in_r²SCAN": {"moving_atoms_with_all_others_held": ["H271", "H272"], "harmonic_modes_per_cm": {"start": [285, 661, 843, 927, 1161, 3634], "top": [312, 652, 970, 1123, 1353, 2920], "end": [629, 727, 1216, 1331, 1634, 2814], "H₂ in the gas": [4437]}, "note": "The top's unstable mode needs atoms that are held here, so it isn't among these, and the top's zero-point term keeps a mode too many.", "zero_point_energy_to_add_eV": {"barrier": {"H": -0.011, "D": -0.008}, "top_over_H₂_in_the_gas": {"H": 0.18, "D": 0.13}, "reverse_barrier": {"H": -0.063, "D": -0.045}, "reaction_energy": {"H": 0.052, "D": 0.037}}}, "rates": {"about": "Estimates as (kT/h) exp(−barrier/kT), with any zero-point term above, and with no entropy or tunnelling. They are for atoms that already lie as at that end, so the supply of a reactant isn't in them. A barrier under 0.15 eV has none, nor has a path with no top between its ends, or an end that is held or that lies over a dip. The isotope ratio is from the harmonic partition functions of the modes above. An error of 0.1 eV is a factor of 18 at 125 °C, and of 6 at 400 °C.", "reverse at 125 °C": {"log10_per_second": {"HSE06": 10.6, "HISS": 10.2}, "spread_in_decades": 0.4, "rate_over_that_with_D_for_every_moving_H": 1.5}, "reverse at 400 °C": {"log10_per_second": {"HSE06": 11.7, "HISS": 11.5}, "spread_in_decades": 0.2, "rate_over_that_with_D_for_every_moving_H": 1.2}}, "electrons_in_HSE06": {"gap of amorphous InGa₃Zn₂O₈, eV": 2.86, "start": {"iao_charges": {"H271": -0.13, "H272": 0.11, "Zn46": 1.54, "O114": -0.88}, "localised orbitals over the valence edge of amorphous InGa₃Zn₂O₈": [{"eV": -0.05, "spin": "both", "filling": 1.0, "largest_shares": {"O114": 0.2, "O73": 0.08, "H271": 0.07, "O92": 0.06}}]}, "top": {"iao_charges": {"H271": -0.21, "H272": 0.17, "Zn46": 1.53, "O114": -0.85}, "localised orbitals over the valence edge of amorphous InGa₃Zn₂O₈": [{"eV": 0.15, "spin": "both", "filling": 1.0, "largest_shares": {"O114": 0.17, "O236": 0.16, "H271": 0.1, "O92": 0.07}}]}, "end": {"iao_charges": {"H271": -0.41, "H272": 0.35, "Zn46": 1.5, "O114": -0.75}, "localised orbitals over the valence edge of amorphous InGa₃Zn₂O₈": [{"eV": 0.56, "spin": "both", "filling": 1.0, "largest_shares": {"H271": 0.27, "O92": 0.16, "O99": 0.14, "Zn46": 0.09}}]}}, "ends_in_HSE06": {"start": [{"atom": "H271", "bonds_angstrom": {"H272": 0.785, "Zn46": 1.831}, "bond_angles_degrees": [94.9]}, {"atom": "H272", "bonds_angstrom": {"H271": 0.785}}, {"atom": "Zn46", "bonds_angstrom": {"H271": 1.831, "O65": 1.992, "O128": 2.012, "O77": 2.054, "O92": 2.075}}, {"atom": "O114", "bonds_angstrom": {"Al181": 1.708, "Ga28": 1.798}, "bond_angles_degrees": [149.1]}], "end": [{"atom": "H271", "bonds_angstrom": {"Zn46": 1.631, "Al187": 1.922}, "bond_angles_degrees": [105.6]}, {"atom": "H272", "bonds_angstrom": {"O114": 0.986}}, {"atom": "Zn46", "bonds_angstrom": {"H271": 1.631, "O65": 1.976, "O128": 2.039, "O92": 2.133, "O77": 2.188}}, {"atom": "O114", "bonds_angstrom": {"H272": 0.986, "Al181": 1.837, "Ga28": 1.931}, "bond_angles_degrees": [97.2, 108.5, 148.1]}]}, "near_atoms_in_HSE06_angstrom": {"start": {"H272": [-0.13, 0.1, -0.02], "H271": [-0.31, 0.79, -0.35], "O114": [0.12, -1.35, 0.49], "Zn46": [0.26, 1.8, 1.07], "Ga28": [1.87, -1.22, 0.91], "Al181": [-1.13, -2.16, -0.34], "O77": [1.28, 0.33, 2.07], "O208": [-2.24, -1.06, -1.23], "O65": [-1.34, 1.26, 2.13], "O249": [-0.58, 0.94, -2.59], "Al185": [-2.28, 0.61, -1.84], "Al187": [0.75, 2.18, -1.95], "O99": [2.25, 1.29, -1.51], "O92": [-0.18, 2.93, -0.62], "O136": [-2.64, 1.72, -0.53], "O194": [-0.11, -3.15, -1.43], "Al177": [1.56, -2.75, -1.85], "O214": [2.62, -2.58, -0.42], "O135": [-2.24, -3.09, 0.66], "O67": [-0.5, -2.26, 3.21], "O128": [1.2, 3.53, 1.49], "O76": [2.16, -2.48, 2.32], "Ga19": [-1.79, 2.94, 2.61], "Ga9": [0.57, 4.71, 0.08], "O73": [-2.68, -3.77, -2.01], "O222": [2.11, -4.14, -2.69], "Al170": [3.35, 4.76, -1.35], "Al165": [1.2, 5.03, -3.28]}, "top, those over 0.1 Å from the start": {"H272": [0.0, 0.0, 0.0], "H271": [-0.02, 0.76, -0.36]}, "end, those over 0.1 Å from the start": {"H272": [-0.06, -0.37, 0.05], "H271": [0.51, 0.81, -0.33], "O114": [0.06, -1.31, 0.33], "Zn46": [0.23, 1.77, 0.96], "Al181": [-1.24, -2.32, -0.49], "Al187": [0.69, 2.0, -1.83], "O99": [2.36, 1.36, -1.63], "O92": [-0.23, 3.04, -0.69], "O194": [0.04, -3.21, -1.45], "Al177": [1.69, -2.72, -1.82], "O214": [2.6, -2.45, -0.32], "O135": [-2.16, -3.06, 0.82], "O73": [-2.44, -3.53, -1.74], "O222": [2.56, -4.09, -2.39], "Al170": [3.28, 5.11, -1.44], "Al165": [1.08, 4.73, -3.32]}}, "other_routes_in_r²SCAN": ["Its top lies 0.12 eV over the given one's."], "run_times": ["r²SCAN relaxation in our DFT code (270 atoms): 85 s on 16 vCPUs (AMD EPYC).", "r²SCAN single point with a search for lower states in our DFT code, 4 runs (270 to 272 atoms): 133 to 257 s each on 16 vCPUs (AMD EPYC, Intel Xeon).", "sketches of the reaction's routes from a model of springs: 4 s on 2 vCPUs (AMD EPYC).", "searches for saddles and their ends with a learned potential, and not DFT (272 atoms): 29 s on one shared H100.", "r²SCAN single point in our DFT code, 3 runs (272 atoms): 35 to 63 s each on 16 vCPUs (AMD EPYC, Intel Xeon).", "r²SCAN relaxation of a reaction's end in our DFT code, 6 runs (272 atoms): 106 to 279 s each on 16 vCPUs (AMD EPYC, Intel Xeon).", "r²SCAN elastic band in our DFT code, 2 runs (272 atoms): 932 to 1,155 s each on 16 vCPUs (AMD EPYC).", "HSE06 relaxation in our DFT code (270 atoms): 25 s on one H200.", "HSE06 single point with a search for lower states in our DFT code (270 atoms): 588 s on 32 vCPUs (AMD EPYC).", "HSE06 relaxation of a reaction's end in our DFT code, 2 runs (272 atoms): 18 to 19 s each on one H200.", "HSE06 elastic band in our DFT code (272 atoms): 90 s on one H200.", "HSE06 single point with a search for lower states in our DFT code, 3 runs (272 atoms): 34 to 35 s each on one H200.", "HISS single point with a search for lower states in our DFT code, 3 runs (272 atoms): 52 to 57 s each on one H200.", "HISS single point with a search for lower states in our DFT code (270 atoms): 559 s on 32 vCPUs (AMD EPYC).", "RPBE single point with a search for lower states in our DFT code, 4 runs (270 to 272 atoms): 97 to 170 s each on 16 vCPUs (AMD EPYC, Intel Xeon).", "r²SCAN+rVV10 single point with a search for lower states in our DFT code, 4 runs (270 to 272 atoms): 110 to 158 s each on 16 vCPUs (AMD EPYC).", "r²SCAN displacements of hydrogen in our DFT code, 3 runs (272 atoms): 298 to 1,187 s each on 16 vCPUs (AMD EPYC, Intel Xeon)."]}